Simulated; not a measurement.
{"formula": "AlGeP", "space_group": "P3m1", "property": "infrared spectrum", "method": {"name": "r²SCAN, from the harmonic vibrations at Γ and the Born charges", "program": "dft", "known_error": "In our tests of r²SCAN on 200 measured infrared and Raman lines of 41 crystals, half of the frequencies were within 1.6% and nine in ten within 7%, soft ones worst, but no intensity was compared with a measurement."}, "notes": ["By symmetry, the optical modes are 5A1 + 5E, seen in both Raman and infrared spectra.", "Only a few kinds of bond are examined in naming a mode's motion, so it may also stretch others.", "The lines are at their harmonic, transverse frequencies. Stability away from Γ wasn't calculated. Intensities are areas, averaged over directions and for a mole of the formula as it's written. A relative one has the largest as 100. Brackets give the direction of the field that is absorbed. Only the main shares of the kinetic energy are given."], "structure": {"cell": {"a": 3.92, "c": 9.641}, "sites": [["Al", "1a", 0, 0, 0], ["Al", "1b", "1/3", "2/3", 0.3268], ["Ge", "1a", 0, 0, 0.7411], ["Ge", "1c", "2/3", "1/3", 0.6521], ["P", "1b", "1/3", "2/3", 0.0816], ["P", "1c", "2/3", "1/3", 0.4067]], "relaxed_in": "r²SCAN", "starting_structure": "a calculated one from the Alexandria database"}, "values": {"infrared_active_lines": 10, "strongest_line_cm-1": 429, "its_intensity_km_per_mol": 534, "total_intensity_km_per_mol": 1057, "highest_polar_longitudinal_frequency_cm-1": 473, "lines": [{"frequency_cm-1": 76, "symmetry": "E (⊥ c)", "relative_intensity": 0, "raman_active": true, "kinetic_energy": "Ge 44%, P 29%, Al 27%"}, {"frequency_cm-1": 101, "symmetry": "E (⊥ c)", "relative_intensity": 0, "raman_active": true, "kinetic_energy": "P 52%, Al 48%"}, {"frequency_cm-1": 217, "symmetry": "A1 (∥ c)", "relative_intensity": 0, "raman_active": true, "kinetic_energy": "Ge 39%, P 35%, Al 26%"}, {"frequency_cm-1": 232, "symmetry": "A1 (∥ c)", "relative_intensity": 0, "raman_active": true, "kinetic_energy": "Ge 69%, P 17%"}, {"frequency_cm-1": 299, "symmetry": "E (⊥ c)", "relative_intensity": 0, "raman_active": true, "kinetic_energy": "Ge 100%"}, {"frequency_cm-1": 344, "symmetry": "A1 (∥ c)", "relative_intensity": 9, "raman_active": true, "kinetic_energy": "P 41%, Ge 30%, Al 29%", "motion": "stretches Ge–P"}, {"frequency_cm-1": 400, "symmetry": "A1 (∥ c)", "relative_intensity": 0, "raman_active": true, "kinetic_energy": "Al 54%, P 40%"}, {"frequency_cm-1": 410, "symmetry": "E (⊥ c)", "relative_intensity": 21, "raman_active": true, "kinetic_energy": "Al 52%, P 48%", "motion": "stretches Al–P"}, {"frequency_cm-1": 429, "symmetry": "E (⊥ c)", "relative_intensity": 100, "raman_active": true, "kinetic_energy": "Al 52%, P 47%", "motion": "stretches Al–P"}, {"frequency_cm-1": 440, "symmetry": "A1 (∥ c)", "relative_intensity": 66, "raman_active": true, "kinetic_energy": "Al 57%, P 43%", "motion": "stretches Al–P"}]}, "ground_state": {"method": "r²SCAN", "program": "dft", "energy_above_hull_meV_per_atom": 63, "magnetic_order": "none"}, "notes_on_the_results": {"notes": ["The Born charges, as means over directions and each element's atoms, are 2.20 for Al, 0.12 for Ge and −2.32 for P. A line's dipole needn't follow from the mean Born charges, since their principal values run from −0.75 to 1.09 for Ge.", "The remaining notes are on the crystal's structure and ground state.", "At its size, the gap in r²SCAN is typically 20 to 40% too narrow, by our tests, and can be under half the real one."]}, "run_times": {"this_property": ["r²SCAN DFPT Γ-point phonons, permittivity and Born charges with their ground state (6 atoms, 243 k-points, 1,125-point k-mesh for the density and further k-points of its own for the field's response): 39 s on 16 vCPUs (AMD EPYC)."]}}